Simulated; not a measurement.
{"film": "TiN", "face": "TiN(100)", "precursor": "TiF4", "co_reactants": ["(CH3)3CNH2"], "about": "A calculated cycle of thermal atomic layer deposition (ALD), in growth on one face of the film itself, so it says nothing of nucleation on another material. Its values are calculated, and use a measurement only where they say so. The precursor and the process may never have been tried, and volatility wasn't calculated. * marks an adsorbed species, (g) a gas and (s) a solid. Formulas show which atoms are joined, and no multiple bonds.", "caveat": "In rev-vdW-DF2's tests of this slab with Cl, CO and an adatom, a finer k-mesh than the energies' moved an energy of adsorption by up to 0.03 eV (1.4%), a wider cell (where the site was the same) by 0.010 eV (0.5%), and more held layers by 0.12 eV (6.2%), where the percentages are of those energies' mean size. Its low work function can bring the program's warning of density in the vacuum, but 7.5 Å more vacuum moved the energies of NH₃, NH₂ and Br by under 0.001 eV (0.1% of their binding). Vibrations are taken on a rigid slab, so by the reduced mass the stretch of a bond to one of its N, other than H's, can be a quarter or more too low.", "series": ["Thermal ALD on TiN(100) with (CH3)3CNH2, in which the metal's precursor changes", "Thermal ALD on TiN(100) from TiF4, in which the co-reactant changes", "Thermal ALD from TiF4 and (CH3)3CNH2, in which the film or its face changes"], "conditions": "TiF4 at 10 Pa for 2 s, then (CH3)3CNH2 at 100 Pa for 10 s, each followed by 5 s in vacuum.", "method": {"slab": "The slab was cut from the crystal at rev-vdW-DF2's lattice (a = 4.230 Å), and is 6.4 Å thick, with its lowest 50% of atoms held and N and Ti outermost. In rev-vdW-DF2 it had the lowest surface energy of 6 endings with the film's own formula, of 6 low-index faces that aren't polar, each in its smallest cell.", "dft": "Plane-wave PAW DFT in our DFT code. Each adsorbed fragment and each step was calculated alone on a slab about 11 to 14 Å wide. Learned potentials proposed poses and paths, and rev-vdW-DF2 gave the structures and the adsorbates' harmonic vibrations. r²SCAN+rVV10, optB88-vdW and RPBE are single points on those. optB88-vdW is close kin to rev-vdW-DF2, so their agreement shows little. RPBE has no dispersion, and can leave a molecule unbound on those structures, which acts as a false barrier to its landing, so its kinetics means little for bulky precursors.", "network": "The steps were listed by rule: the loss of each ligand, the scissions of small fragments, chosen transfers of H and of ligands, and the ways to volatile products. A step outside that list may be faster. A metal complex or silane that any of our cycles doses is taken only in the pose in which it lands, even where a step makes it on the face. Some have a form that is lower by 0.2 to about 2 eV, so such a step can be far too slow. A larger ligand breaks down only by the one or two routes that a rough search with the learned potential PET-MAD found easiest, and takes H in one order. That choice matters: for one Ru precursor, adding other cycles' carbon fragments cut the growth 7 to 600 times, and the precursor's own deposition thousands of times. On a nitride the metal can also take one NH3, or a fragment of it, which may have fewer H as ligands leave. It keeps that while its other ligands leave in one assumed order. The metal and its N then join a nitride as at a kink, bare or with one adsorbed O, or in the further run with one halogen, and nitrides can grow in every run. No N bridges two adsorbed metal atoms, and the slab's own N can be bonded to, but leaves only by way of the solid. An amine or a hydrazine gives the metal N only by breaking on the face. For crowding, species with only N, H and the metal count as a co-reactant's, whichever reactant brought their N.", "rates": "Harmonic transition-state theory, on the adsorbates' own modes less a saddle's lowest, with those under 50 cm⁻¹ raised to that, and ideal gases with their full entropy. There's no tunnelling, and equivalent paths count once. Diffusion and a molecule's landing in its adsorbed state are assumed to have no barrier. An atom joins or leaves a solid, with no barrier, as a bare adatom. On a flat face a lone one usually lies well above the solid, so the last ligand may leave more easily at a real step or island. A metal atom can also do so with one of the face's O, as at a kink, and in a further run with one halogen. Either can give etching, which may or may not be real. Where DFT's layers of a compound film's own elements, or of Al or Zn, gather into islands, atoms also pass straight between those and the solids, which can speed etching as well as growth, though a step's values are a lone adatom's. Other atoms first have to leave theirs.", "simulation": "Our own mean-field rate equations, with 15 sites a nm² and nothing fitted to measurements, ran from the clean face for up to 100 cycles. Residues can go on building up for thousands, so even a growth that isn't marked as still changing may later fall, or stop. By-products never return, one with a metal, Si or B but no C or H leaves no faster than its vapour pressure in that functional allows (where it isn't also a reactant, and the calculated solids and 100 Pa of O2 can make it up; RPBE's is often many powers of ten above the others', and can give false etching), and the face keeps its structure. In a cycle, residues stay on top and block the face, and a solid that their chemical potentials favour is only noted. The precursor was also run by itself, on the steps that all its cycles on this face share, and once more with its metal's carbides, nitrides, oxides and phosphides free to grow and one atomic layer of the film within reach. Any carbon of its own can also become graphite, with no barrier, in a third such run, and in no other. In those three its own O, and its N except on a nitride, are crowded as its other fragments are. No other solid has a surface of its own, so the model can miss the growth of an oxide that ends a real window. The cycles ended sooner only where they repeated exactly, or were very slow to integrate. Any others are marked as still changing if their deposit varied by over 5% plus 0.005 atoms a nm² in the last 30, unless they swing. A swing's mean can depend on the time steps. The metal and each calculated compound of the film's two elements can grow, with no barrier to nucleation or to mixing, though a bare metal atom reaches a compound only through its pure solid, and one atomic layer of the earlier film can react in each cycle, or in the whole of a reactant's run by itself. Many windows rest on that depth. Bare foreign adatoms that are under 1e-20 a site name no solid, unless the face also holds islands of them, or bare carbon chains.", "crowding": "A fragment's binding weakens as in DFT's layers of it, or of one with the same two or more atoms other than H, and steeply beyond the densest, which a small cell can make too sharp for a large ligand. Any other, and NH3, is raised by the layer's spreading pressure times its van der Waals footprint, and if it's volatile by at most its binding. Any attraction in DFT's layers is left out, unless single atoms gather into islands. A gas with a calculated vapour pressure counts as volatile above 1e-4 Pa, a sharp switch that can itself start or stop the growth. Only this cycle's own layers lend their curves, so another cycle on this face may crowd the same fragment differently. A molecule that may lie on top of the layer takes almost no room, so one that evaporates slowly can pile up past a layer. A metal complex's saddle is raised as its reactants are, and any other by the mean of its two sides. There are no hydrogen bonds between unlike species, so NH3 and H2O are hindered too much. In 5678 of our rev-vdW-DF2 calculations of a fragment or a saddle in a layer of another, made after this rule was chosen, the mean rise was 0.52 eV, and 0.80 eV by this rule, whose mean error was 0.50 eV (77% of the rises' mean size). 40% of those layers were of O, CO, Cl or F, and 75% on pure metals. A full layer can jam, since a step's products need their whole size in it, which can give a false lack of growth. Growth can be very sensitive to those sizes: making one residue 7% smaller cut one cycle's a hundredfold, and giving fragments that differ only in H their own sizes, in place of one, moved some onsets by over 200 K, in several functionals alike. The model also assumes that H crowds only H, that bare metal atoms crowd only each other, that a co-reactant's own O, N, halogen, Si, B, Al or Zn species crowd only each other (but for O beside a halide or oxide precursor), and that all the rest crowd each other. In DFT's layers those groups do crowd each other. The assumption stands in for a real layer's defects and for reactions on top of it, so the groups' amounts can add up to more than a real face holds. One further run has a single group. Where a layer was calculated in two cells, and its lone fragment binds more strongly in the wider one than in the narrower, that gain is left out, as is any smaller repulsion."}, "checks_against_measurements": ["This model missed our pass mark against published processes (70% of each outcome right, and temperatures within 50 K, better than guessing their median and 75% in order). So did an earlier version, whose cases guided its changes. It ran at its own doses, on flat faces, and is fitted to no case, but wasn't built blind to any. Growth counted, self-limited or not, at any temperature that the paper tried, unless one foreign solid stayed favoured. The figures are rev-vdW-DF2's. Its new cases are too few for a pass. Of 6 processes that grew the metal, it grew it in 3, but all of those are just old cases with one more dose. In 6 that grew an oxide or a nitride, it grew no metal, but nothing else either. For 7 precursors, its temperatures of decomposition were a mean 219 K from the published ones (42% of the absolute temperature; +162 K with its sign), or 120 K (23%; +40 K) if their carbon can become graphite, against 85 K for guessing their median. Many of the published ones are only upper bounds, and one is disputed. On the old cases, which are no test of the changes, it grew the metal in 19 of the 24 that did (RPBE in 4, and rev-vdW-DF2 in 2 if every adsorbate crowds every other), and wrongly in 3 of the 11 that didn't. It was off by 78 K (16%; +58 K) in 18 lowest reported temperatures of growth, against 47 K for guessing, and by 267 K (50%; +255 K) in 8 of decomposition, or 126 K (24%; +37 K) with graphite, against 86 K. Temperatures outside 50 to 650 °C count as those ends, and without graphite 9 of the 15 precursors didn't decompose below 650 °C. Most of the processes that grew the metal burn the ligands of Ru, Rh or Ir, and none confirms the model's growth from a chloride, or of a silicide or an aluminide.", "The model also missed our pass mark on published processes for Co, Cu, Ni, Pt, W and four nitrides, with no silicide or aluminide among them. They were listed beforehand, but the model was then changed after runs on closely related cycles, and a few weren't calculated. In rev-vdW-DF2 it grew the metal in 13 of 15 that did (7 if every adsorbate crowds every other, and 4 in RPBE), though two of those were only a Cu precursor's own decomposition. The count stayed at 13 until more of nitrogen's steps were added, which made it 14, but that came after these results had been seen, so the gain is no test. It grew the metal in just 2 of 12 more that had been set aside as poorer tests. It grew a conducting nitride in 2 of 10 that did, and only from 450 °C. Of 28 that gave an oxide, another nitride or nothing, it wrongly grew the conductor in 11 (4 with that crowding), and nothing in 14. With O₂ or O₃ as the only co-reactant, all 12 processes of Co, Cu, Ni and W really gave oxides, but it gave the metal in 7. It was off by a mean 122 K (23% of the absolute temperature; +89 K with its sign) in 11 lowest reported temperatures of growth, most of all on the nitrides, against 79 K for guessing their median. In 11 temperatures of decomposition, many only bounds and none on Cu or Ni, it was off by 264 K (51%; +264 K), or 135 K (26%; +84 K) with graphite, against 66 K. Those figures count as 650 °C the 2 that didn't grow below that, and the 7 that didn't decompose (1 with graphite).", "Against the tabulated enthalpies of 26 whole reactions of 12 precursors (halides, carbonyls and RuO₄), for each molecule of precursor, the mean absolute error was 1.57 eV (47% of the mean size) in rev-vdW-DF2, 1.59 (47%) in r²SCAN+rVV10, 1.94 (57%) in optB88-vdW and 1.76 (52%) in RPBE. Every one was too far uphill in every method, so the methods' spread doesn't show this error. VASP repeated three of them in all but RPBE, and was a further 0.05 to 0.36 eV uphill (2% to 13% of the error). In rev-vdW-DF2, 93 differences between them of over 0.3 eV (5.1 on average) were 15% off, and 95% had the right sign. So rev-vdW-DF2 missed our pass mark (0.5 eV and 15%). For 3 that burn two precursors' ligands, the mean absolute error was 5.53 eV (8.9% of the mean size) in rev-vdW-DF2, 4.46 (7.1%) in r²SCAN+rVV10, 5.67 (9.1%) in optB88-vdW and 4.88 (7.8%) in RPBE. So rev-vdW-DF2 missed our pass mark (the same).", "Against 15 barriers of small molecules on Ru, Rh, Ir and NiAl, derived from measurements (three are those of functionals that match molecular beams, one of them RPBE), the mean absolute error was 0.41 eV (46% of the mean size) in rev-vdW-DF2, 0.50 (55%) in r²SCAN+rVV10, 0.35 (39%) in optB88-vdW and 0.16 (18%) in RPBE. On average rev-vdW-DF2 put the 7 from the gas 0.56 eV (77%) too low, the 5 splittings on the surface 0.29 eV (31%) too low and the 3 recombinations 0.28 eV (22%) too high. In rev-vdW-DF2, 29 differences between them of over 0.2 eV (0.87 on average) were 58% off, and 86% had the right sign. So rev-vdW-DF2 missed our pass mark (0.2 eV and 25%, with differences under 50% off and 85% right in sign). RPBE met it. Trends between faces are barely tested. No measured case had a halogen, a precursor or a large ligand, or was on Mo or a silicide.", "Against 9 binding energies of H, O and small molecules on Ru, Rh and Ir, derived from measurements, the mean absolute error was 0.33 eV (29% of the mean size) in rev-vdW-DF2, 0.49 (43%) in r²SCAN+rVV10, 0.33 (29%) in optB88-vdW and 0.29 (25%) in RPBE. In rev-vdW-DF2, all of them were too strong. RPBE's error is mostly that of NH₃ and two alkanes, which it binds too weakly or not at all. In rev-vdW-DF2, 7 differences between them of over 0.2 eV (0.61 on average) were 25% off, and 100% had the right sign. So rev-vdW-DF2 missed our pass mark (0.2 eV and 25%, with differences under 50% off and 85% right in sign). Trends between faces are barely tested. No measured case had a halogen, a precursor or a large ligand, or was on Mo or a compound."], "this_network": {"fragments": 106, "steps": {"with a saddle": 194, "with no saddle on their lowest proposed path": 4, "with an estimated top": 8, "dropped, since a fragment of theirs falls apart by itself": 3}, "layers": 13}, "how_steps_are_given": "Each functional's list is the reaction energy and the barrier (electronic, in eV), and log10 of the rate constant per second at 200, 300 and 400 °C. All are for the bare face, and count from reactants that lie apart, so crowding changes them. A rate is the constant times each reactant's coverage, and a landing's is for one site at its dose's pressure. The bonds and the prefactor are rev-vdW-DF2's, and the prefactor goes with the electronic barrier at 300 °C. The lists of fastest steps rank only scissions, chosen transfers and desorption, and not additions or most other reverse steps, which may be faster.", "cycle": {"simulation": "rev-vdW-DF2's at 400 °C", "outcome": "no growth of TiN", "route": "A closed route for one unit of film, which doesn't run at any useful rate. It's pieced together from the commonest steps in any of that simulation's cycles, with a preference for taking up a co-reactant and for ordinary by-products.", "net": {"reaction": "TiF4(g) + 3/2 (CH3)3CNH2(g) → TiN(s) + CH3C(CH2)CH3(g) + 1/2 CH3C(CH3)NH(g) + 1/6 CH3CHCH2(g) + 4 HF(g)", "electronic energy, and free energy at 200, 300 and 400 °C with each gas at 1 bar, in eV": {"rev-vdW-DF2": [4.15, 1.78, 1.34, 0.9], "r²SCAN+rVV10": [4.46, 2.09, 1.65, 1.21], "optB88-vdW": [4.27, 1.89, 1.46, 1.01], "RPBE": [4.39, 2.01, 1.58, 1.13]}, "agreement": "The functionals agree on the sign at 300 °C, where they differ by up to 0.31 eV, or 21% of its mean size."}, "doses": [{"dose": "TiF4", "sum": "TiF4(g) → TiF4*", "steps": [{"step": "TiF4(g) → TiF4*", "rev-vdW-DF2": [-3.03, 0.0, 3.9, 3.8, 3.8], "r²SCAN+rVV10": [-3.67, 0.0, 3.9, 3.8, 3.8], "optB88-vdW": [-3.25, 0.0, 3.9, 3.8, 3.8], "RPBE": [-1.63, 0.0, 3.9, 3.8, 3.8]}]}, {"dose": "(CH3)3CNH2", "sum": "TiF4* + 3/2 (CH3)3CNH2(g) → TiN(s) + CH3C(CH2)CH3(g) + 1/2 CH3C(CH3)NH(g) + 1/6 CH3CHCH2(g) + 4 HF(g)", "steps": [{"step": "(CH3)3CNH2(g) → (CH3)3CNH2*", "times": "3/2", "rev-vdW-DF2": [-1.07, 0.0, 5.0, 4.9, 4.9], "r²SCAN+rVV10": [-1.21, 0.0, 5.0, 4.9, 4.9], "optB88-vdW": [-1.19, 0.0, 5.0, 4.9, 4.9], "RPBE": [-0.1, 0.0, 1.0, 1.1, 1.2]}, {"step": "(CH3)3CNH2* → CH3C(CH2)(CH3)NH2* + H*", "rev-vdW-DF2": [0.9, 1.36, -1.2, 1.1, 2.7], "r²SCAN+rVV10": [0.66, 1.35, -1.1, 1.2, 2.8], "optB88-vdW": [0.79, 1.42, -1.9, 0.5, 2.2], "RPBE": [1.0, 1.6, -3.7, -1.0, 0.9], "bonds_at_the_saddle": "C–H 1.58 Å", "log10_prefactor": 13.0}, {"step": "CH3C(CH2)(CH3)NH2* → CH3C(CH2)CH3* + NH2*", "rev-vdW-DF2": [0.14, 0.86, 5.6, 7.1, 8.2], "r²SCAN+rVV10": [0.15, 0.94, 4.8, 6.5, 7.7], "optB88-vdW": [0.06, 0.81, 6.1, 7.6, 8.6], "RPBE": [0.04, 0.77, 6.6, 8.0, 8.9], "bonds_at_the_saddle": "C–N 2.24 Å", "log10_prefactor": 14.7}, {"step": "(CH3)3CNH2* → (CH3)3CNH* + H*", "times": "1/2", "rev-vdW-DF2": [0.73, 1.05, 2.9, 4.6, 5.8], "r²SCAN+rVV10": [0.51, 1.03, 3.1, 4.8, 5.9], "optB88-vdW": [0.6, 1.09, 2.6, 4.3, 5.5], "RPBE": [0.65, 1.14, 2.0, 3.8, 5.1], "bonds_at_the_saddle": "N–H 1.52 Å", "log10_prefactor": 13.9}, {"step": "(CH3)3CNH* → CH3C(CH3)NH* + CH3*", "times": "1/2", "rev-vdW-DF2": [0.7, 1.54, -2.8, 0.0, 2.0], "r²SCAN+rVV10": [0.71, 1.6, -3.5, -0.5, 1.5], "optB88-vdW": [0.67, 1.53, -2.7, 0.1, 2.0], "RPBE": [0.56, 1.64, -3.9, -0.9, 1.2], "bonds_at_the_saddle": "C–C 2.29 Å", "log10_prefactor": 13.5}, {"step": "CH3C(CH2)CH3* → CH3C(CH2)CH3(g)", "rev-vdW-DF2": [0.64, 0.64, 10.1, 11.1, 11.8], "r²SCAN+rVV10": [0.79, 0.79, 8.6, 9.9, 10.7], "optB88-vdW": [0.76, 0.76, 8.9, 10.1, 11.0], "RPBE": [-0.29, 0.0, 13.0, 13.1, 13.1], "log10_prefactor": 16.8}, {"step": "CH3C(CH3)NH* → CH3C(CH3)NH(g)", "times": "1/2", "rev-vdW-DF2": [1.04, 1.04, 6.6, 8.3, 9.5], "r²SCAN+rVV10": [1.15, 1.15, 5.4, 7.3, 8.7], "optB88-vdW": [1.13, 1.13, 5.6, 7.5, 8.8], "RPBE": [0.27, 0.27, 13.0, 13.1, 13.1], "log10_prefactor": 17.5}, {"step": "TiF4* + NH2* → Ti(NH2)F4*", "rev-vdW-DF2": [-0.5, 0.74, 4.4, 5.8, 6.8], "r²SCAN+rVV10": [-0.53, 0.83, 3.4, 5.0, 6.1], "optB88-vdW": [-0.46, 0.78, 4.0, 5.4, 6.5], "RPBE": [-0.49, 0.74, 4.3, 5.7, 6.7], "bonds_at_the_saddle": "Ti–N 3.01 Å", "log10_prefactor": 12.3}, {"step": "Ti(NH2)F4* → Ti(NH)F4* + H*", "rev-vdW-DF2": [0.85, 1.28, 0.5, 2.7, 4.2], "r²SCAN+rVV10": [0.69, 1.32, 0.2, 2.4, 3.9], "optB88-vdW": [0.75, 1.34, -0.1, 2.2, 3.7], "RPBE": [0.79, 1.38, -0.5, 1.8, 3.5], "bonds_at_the_saddle": "N–H 1.41 Å", "log10_prefactor": 13.9}, {"step": "Ti(NH)F4* → Ti(NH)F3* + F*", "rev-vdW-DF2": [0.0, 1.2, 0.2, 2.4, 4.0], "r²SCAN+rVV10": [0.0, 1.33, -1.3, 1.2, 3.0], "optB88-vdW": [-0.02, 1.2, 0.1, 2.4, 3.9], "RPBE": [0.04, 1.14, 0.8, 3.0, 4.4], "bonds_at_the_saddle": "Ti–F 3.63 Å", "log10_prefactor": 12.9}, {"step": "Ti(NH)F3* → Ti(NH)F2* + F*", "rev-vdW-DF2": [0.83, 1.61, -3.3, -0.4, 1.8], "r²SCAN+rVV10": [1.0, 1.81, -5.5, -2.1, 0.3], "optB88-vdW": [0.84, 1.62, -3.4, -0.4, 1.7], "RPBE": [0.44, 1.34, -0.5, 2.0, 3.8], "bonds_at_the_saddle": "Ti–F 3.52 Å", "log10_prefactor": 13.8}, {"step": "Ti(NH)F2* → Ti(NH)F* + F*", "rev-vdW-DF2": [0.88, 1.75, -5.9, -2.7, -0.4], "r²SCAN+rVV10": [0.77, 1.86, -7.0, -3.6, -1.2], "optB88-vdW": [0.81, 1.75, -5.9, -2.6, -0.4], "RPBE": [0.94, 1.66, -4.9, -1.9, 0.3], "bonds_at_the_saddle": "Ti–F 3.50 Å", "log10_prefactor": 12.8}, {"step": "Ti(NH)F* → TiNF* + H*", "rev-vdW-DF2": [1.06, 1.06, 2.9, 4.6, 5.8], "r²SCAN+rVV10": [0.92, 1.02, 2.9, 4.6, 5.8], "optB88-vdW": [0.94, 1.03, 2.7, 4.4, 5.6], "RPBE": [0.98, 1.03, 2.7, 4.5, 5.7], "bonds_at_the_saddle": "N–H 1.46 Å", "log10_prefactor": 13.9}, {"step": "TiNF* → TiN* + F*", "rev-vdW-DF2": [0.97, 1.72, -5.7, -2.5, -0.3], "r²SCAN+rVV10": [1.05, 1.86, -7.2, -3.7, -1.3], "optB88-vdW": [0.97, 1.72, -5.8, -2.6, -0.3], "RPBE": [0.88, 1.72, -5.7, -2.5, -0.3], "bonds_at_the_saddle": "Ti–F 3.40 Å", "log10_prefactor": 12.6}, {"step": "TiN* → TiN(s), as at a kink, with no saddle by assumption", "reaction_energy_eV": {"rev-vdW-DF2": -4.02, "r²SCAN+rVV10": -4.18, "optB88-vdW": -3.94, "RPBE": -3.71}}, {"step": "CH3* → CH2* + H*", "times": "1/3", "rev-vdW-DF2": [1.52, 2.06, -9.0, -5.3, -2.8], "r²SCAN+rVV10": [1.59, 2.33, -11.9, -7.7, -4.8], "optB88-vdW": [1.57, 2.18, -10.3, -6.4, -3.7], "RPBE": [1.81, 2.42, -12.8, -8.5, -5.5], "bonds_at_the_saddle": "C–H 1.82 Å", "log10_prefactor": 12.7}, {"step": "CH2* → CH* + H*", "times": "1/6", "rev-vdW-DF2": [0.75, 1.05, 2.9, 4.6, 5.8], "r²SCAN+rVV10": [0.61, 1.05, 2.8, 4.6, 5.8], "optB88-vdW": [0.68, 1.03, 3.0, 4.7, 6.0], "RPBE": [0.76, 1.11, 2.3, 4.1, 5.4], "bonds_at_the_saddle": "C–H 1.98 Å", "log10_prefactor": 13.8}, {"step": "CH* → C* + H*", "times": "1/6", "rev-vdW-DF2": [1.04, 1.47, -0.6, 1.9, 3.7], "r²SCAN+rVV10": [0.93, 1.5, -0.9, 1.7, 3.5], "optB88-vdW": [0.94, 1.42, -0.1, 2.3, 4.0], "RPBE": [1.02, 1.51, -1.0, 1.6, 3.4], "bonds_at_the_saddle": "C–H 2.05 Å", "log10_prefactor": 14.8}, {"step": "CH2* + C* → CH2C*", "times": "1/6", "note": "Its top isn't a converged saddle, but is held where a learned potential's was.", "rev-vdW-DF2": [-1.85, 0.0, 13.0, 13.1, 13.1], "r²SCAN+rVV10": [-1.82, 0.0, 13.0, 13.1, 13.1], "optB88-vdW": [-1.85, 0.0, 13.0, 13.1, 13.0], "RPBE": [-2.02, 0.0, 13.0, 13.1, 13.1], "log10_prefactor": 13.1}, {"step": "CH2C* + CH3* → CH3CCH2*", "times": "1/6", "rev-vdW-DF2": [-0.77, 0.67, 4.6, 5.9, 6.7], "r²SCAN+rVV10": [-0.72, 0.74, 3.8, 5.2, 6.1], "optB88-vdW": [-0.81, 0.72, 4.0, 5.4, 6.3], "RPBE": [-0.99, 0.88, 2.4, 4.0, 5.1], "bonds_at_the_saddle": "C–C 2.13 Å", "log10_prefactor": 11.7}, {"step": "CH3CCH2* + H* → CH3CHCH2*", "times": "1/6", "rev-vdW-DF2": [-1.06, 0.4, 7.9, 8.7, 9.2], "r²SCAN+rVV10": [-0.85, 0.64, 5.3, 6.6, 7.5], "optB88-vdW": [-0.96, 0.57, 6.1, 7.2, 8.0], "RPBE": [-0.93, 0.54, 6.4, 7.4, 8.2], "bonds_at_the_saddle": "C–H 1.53 Å", "log10_prefactor": 12.2}, {"step": "CH3CHCH2* → CH3CHCH2(g)", "times": "1/6", "rev-vdW-DF2": [0.53, 0.53, 11.4, 12.2, 12.7], "r²SCAN+rVV10": [0.65, 0.65, 10.1, 11.1, 11.8], "optB88-vdW": [0.62, 0.62, 10.4, 11.4, 12.0], "RPBE": [-0.24, 0.0, 13.0, 13.1, 13.1], "log10_prefactor": 16.8}, {"step": "F* + H* → HF(g)", "times": "4", "note": "No minimum was found for HF*, whose pieces stand for it.", "rev-vdW-DF2": [1.38, 1.38, 0.0, 2.7, 4.5], "r²SCAN+rVV10": [1.78, 1.78, -4.1, -0.8, 1.6], "optB88-vdW": [1.58, 1.58, -2.0, 1.0, 3.1], "RPBE": [1.15, 1.15, 2.5, 4.7, 6.3], "log10_prefactor": 14.9}]}]}, "competing_reactions": {"fastest_steps_of_each_reactant_and_ligand": {"TiF4*": [{"step": "TiF4* → TiF3* + F*", "rev-vdW-DF2": [1.22, 1.99, -7.6, -3.9, -1.3], "r²SCAN+rVV10": [1.34, 2.15, -9.3, -5.3, -2.5], "optB88-vdW": [1.21, 1.98, -7.5, -3.8, -1.2], "RPBE": [0.99, 1.87, -6.3, -2.8, -0.4], "bonds_at_the_saddle": "Ti–F 3.76 Å", "log10_prefactor": 13.6}, {"step": "TiF4* + H* → TiF3* + F* + H*", "note": "No minimum was found for HF*, whose pieces stand for it.", "rev-vdW-DF2": [1.22, 2.13, -10.0, -5.9, -3.0], "r²SCAN+rVV10": [1.34, 2.53, -14.3, -9.4, -6.0], "optB88-vdW": [1.21, 2.28, -11.6, -7.2, -4.1], "RPBE": [0.99, 1.95, -8.1, -4.3, -1.6], "bonds_at_the_saddle": "Ti–F 3.72 Å, F–H 0.99 Å", "log10_prefactor": 12.9}, {"step": "TiF4* → TiF4(g)", "rev-vdW-DF2": [3.03, 3.03, -13.8, -8.3, -4.5], "r²SCAN+rVV10": [3.67, 3.67, -20.6, -13.9, -9.3], "optB88-vdW": [3.25, 3.25, -16.1, -10.2, -6.1], "RPBE": [1.63, 1.63, 1.1, 4.0, 6.0], "log10_prefactor": 18.4}], "(CH3)3CNH2*": [{"step": "(CH3)3CNH2* → (CH3)3CNH2(g)", "rev-vdW-DF2": [1.07, 1.07, 6.6, 8.4, 9.6], "r²SCAN+rVV10": [1.21, 1.21, 5.1, 7.2, 8.6], "optB88-vdW": [1.19, 1.19, 5.3, 7.3, 8.7], "RPBE": [0.1, 0.1, 13.0, 13.1, 13.1], "log10_prefactor": 17.8}, {"step": "(CH3)3CNH2* → (CH3)3CNH* + H*", "values": "as above"}, {"step": "(CH3)3CNH2* → CH3C(CH2)(CH3)NH2* + H*", "values": "as above"}]}, "the_precursor_alone": {"about": "One dose and purge of the precursor on the clean face at 400 °C, in rev-vdW-DF2's simulation.", "gases_given_off_less_taken_up_per_nm2": {"TiF4(g)": -3.5, "TiF3(g)": 0.014}, "left_on_each_nm2": {"TiF4*": 3.5}, "one_of_its_routes": "TiF4(g) → TiF4*", "steps": [{"step": "TiF4(g) → TiF4*", "values": "as above"}]}, "by_thermodynamics": {"about": "Each reactant's most favourable overall reaction by itself or with the film, whatever its rate, among the calculated solids and this network's gases, by rev-vdW-DF2's free energy at 300 °C.", "TiF4": "none", "(CH3)3CNH2": {"reaction": "(CH3)3CNH2(g) → 5/4 C(s) + 1/2 N2(g) + 11/4 CH4(g)", "electronic energy, and free energy at 200, 300 and 400 °C with each gas at 1 bar, in eV": {"rev-vdW-DF2": [-0.53, -2.19, -2.48, -2.77], "r²SCAN+rVV10": [-0.49, -2.15, -2.44, -2.73], "optB88-vdW": [-0.62, -2.29, -2.58, -2.87], "RPBE": [-0.92, -2.58, -2.88, -3.17]}, "agreement": "The functionals agree on the sign at 300 °C, where they differ by up to 0.44 eV, or 17% of its mean size."}}, "decomposition_in_the_gas": {"method": "Single points in Gaussian bases in our DFT code, on PBE0-D3(BJ) structures, for the single steps that a search with the learned potential OrbMol-v2 found likeliest. Saddles have transition-state theory's rates, and bonds that break without one a ceiling, from rejoining at every collision. The rates are for 10 Pa of the vapour in 100 Pa of N2, and are forward ones alone, so less is lost where the products rejoin. Surfaces, chains and routes of several steps aren't counted, and can be far faster. Against 5 measured rates of silanes' and aluminium alkyls' eliminations at high pressure, the rates were off by a mean factor of 18.1 in ωB97M-V, 19.8 in PBE0-D3(BJ) and 86.0 in r²SCAN-D4. As free-energy barriers, in ωB97M-V, 8 differences between them of over 0.2 eV (0.68 on average) were 29% off, and 100% had the right sign. So ωB97M-V missed our pass mark (tenfold, with differences under 50% off and 85% right in sign). No transition metal's rate was checked, nor the slowing at low pressure. These rates aren't in the simulation.", "TiF4": {"fastest_at_400_°C": "TiF4 → TiF3 + F", "log10 of a ceiling on the calculated channels' forward rate per second at 200, 300 and 400 °C": {"ωB97M-V": [-42.3, -32.2, -25.2], "PBE0-D3(BJ)": [-42.5, -32.3, -25.3], "r²SCAN-D4": [-46.8, -35.9, -28.3], "ωB97M(2)": [-43.5, -33.2, -26.0], "CCSD(T)": [-43.4, -33.1, -26.0]}}, "(CH3)3CNH2": {"fastest_at_400_°C": "(CH3)3CNH2 → CH3C(CH3)NH2 + CH3", "log10 of a ceiling on the calculated channels' forward rate per second at 200, 300 and 400 °C": {"ωB97M-V": [-17.9, -11.6, -7.0], "PBE0-D3(BJ)": [-16.1, -9.9, -5.6], "r²SCAN-D4": [-13.8, -7.9, -3.9], "ωB97M(2)": [-18.6, -12.3, -7.6], "CCSD(T)": [-18.3, -11.8, -7.1]}}}}, "simulated_growth": {"about": "Simulated every 25 °C. Growth is the metal's atoms a nm² in the last cycle, and counts from 0.15. It's unlimited, as in chemical vapour deposition, if it's over 30 or if a dose of the precursor by itself still deposits over a quarter as much after 200 to 1,900 s of it, on the shared steps, which lack any traps or routes that this cycle's add. That deposit may then still be changing, by tenfold or more. What one reactant deposits otherwise is named at about that share, and etching is a net loss of the metal. Such rates assume an endless supply of gas. Self-limited growth needn't be saturated, since the cycle may clear the residues that stop a reactant by itself. A window is where growth is self-limited, the metal's share of the deposit is within 9 at.% of the film's, the precursor doesn't go on depositing with its residues, and no foreign solid is named. One is named only if it's favoured at the end of every dose (in unlimited growth, of the precursor's), among the elements and the incomplete set of compounds, nearly all binary, that were calculated. The face also has to hold over one atom a nm² of each of its foreign elements, even if only in whole ligands, so a solid may be favoured within a window too. Of several, the one that gains most for each of its atoms is named, though another may be more stable. All four functionals put every checked deposition from a halide, a carbonyl or RuO4 too far uphill, by about half of its enthalpy's mean size, so a lack of growth, or etching, may be false even where they agree.", "doubt": "On a nitride the model has only some of the states through which a real cycle may run, and the metal has to lose its halogens and organic ligands before it joins the film. That can decide the outcome, so a lack of growth may be false.", "rev-vdW-DF2": {"outcomes": {"50 to 650 °C": "no growth of TiN"}, "°C": [100, 150, 200, 250, 300, 350, 400], "Ti in a cycle": [0, 0, 0, 0, 0, 0, 0], "N in a cycle": [0, 0, 0, 0, 0, 0, 0], "Ti from the precursor alone": [0, 0, 0, 0, 0, 0, 0], "at_400_°C_where_the_cycles_give_no_growth": {"left_on_each_nm2": {"TiF4*": 3.0, "TiNF3*": 0.25, "Ti(NH)F3*": 0.099}, "most_limiting_step": "F* + H* → HF(g), in the dose and purge of TiF4. Its barrier on the bare face is 1.38 eV. Made ten times faster both ways, it raises the growth a few cycles later from 3.8e-08 to 3.5e-06, the most of 59 tried that pile up no residue. Over the last 20 of 200 more cycles the mean growth is 4.2e-06 with that haste, and 3.8e-08 without."}}, "r²SCAN+rVV10": {"outcomes": {"50 to 600 °C": "no growth of TiN", "625 to 650 °C": "self-limited growth"}, "°C": [100, 150, 200, 250, 300, 350, 400], "Ti in a cycle": [0, 0, 0, 0, 0, 0, 0], "N in a cycle": [0, 0, 0, 0, 0, 0, 0], "Ti from the precursor alone": [0, 0, 0, 0, 0, 0, 0], "at_400_°C_where_the_cycles_give_no_growth": {"left_on_each_nm2": {"TiF4*": 3.5, "TiNF3*": 0.066}}}, "optB88-vdW": {"outcomes": {"50 to 525 °C": "no growth of TiN", "550 to 575 °C": "self-limited growth", "600 to 650 °C": "no growth of TiN"}, "°C": [100, 150, 200, 250, 300, 350, 400], "Ti in a cycle": [0, 0, 0, 0, 0, 0, 0], "N in a cycle": [0, 0, 0, 0, 0, 0, 0], "Ti from the precursor alone": [0, 0, 0, 0, 0, 0, 0], "at_400_°C_where_the_cycles_give_no_growth": {"left_on_each_nm2": {"TiF4*": 3.1, "TiNF3*": 0.32, "Ti(NH)F3*": 0.085}}}, "RPBE": {"outcomes": {"50 to 650 °C": "no growth of TiN"}, "°C": [100, 150, 200, 250, 300, 350, 400], "Ti in a cycle": [0, 0, 0, 0, 0, 0, 0], "N in a cycle": [0, 0, 0, 0, 0, 0, 0], "Ti from the precursor alone": [0, 0, 0, 0, 0, 0, 0], "at_400_°C_where_the_cycles_give_no_growth": {"left_on_each_nm2": {"F*": 2.0}}}, "rev-vdW-DF2, if every adsorbate crowds every other": {"50 to 650 °C": "no growth of TiN"}, "rev-vdW-DF2, if a metal atom can join or leave the film with one halogen, as at a kink": {"50 to 450 °C": "no growth of TiN", "475 to 525 °C": "self-limited growth", "550 to 650 °C": "no growth of TiN"}}, "one_simulated_cycle": {"about": "Cycle 77 of rev-vdW-DF2's simulation at 400 °C, on each nm². Only the largest amounts are given.", "doses": [{"dose": "TiF4", "gases_given_off_less_taken_up": {"TiF4(g)": -0.19, "TiF3(g)": 0.1, "HF(g)": 0.056}, "left_after_its_purge": {"TiF4*": 3.1, "TiNF3*": 0.32}, "change_in_solids": {}}, {"dose": "(CH3)3CNH2", "gases_given_off_less_taken_up": {"(CH3)3CNH2(g)": -1.1, "CH3C(CH3)NH(g)": 1.1, "CH3(g)": 0.97, "H2(g)": 0.43, "CH4(g)": 0.13, "TiF4(g)": 0.088, "HF(g)": 0.049}, "left_after_its_purge": {"TiF4*": 3.0, "TiNF3*": 0.25, "Ti(NH)F3*": 0.099}, "change_in_solids": {}}]}, "simulated_window_up_to_400_°C": {"rev-vdW-DF2": "none", "r²SCAN+rVV10": "none", "optB88-vdW": "none", "RPBE": "none", "agreement": "No functional has one.", "rev-vdW-DF2, if every adsorbate crowds every other": "none", "rev-vdW-DF2, if a metal atom can join or leave the film with one halogen, as at a kink": "none"}}